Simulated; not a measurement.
{"formula": "Ba2GaHP4O14", "space_group": "P-1", "property": "large polarons", "method": {"name": "r²SCAN, by Fröhlich's model and Feynman's solution of it, from the band masses, the Born charges and the vibrations at Γ", "program": "dft", "known_error": "In our tests on six simple semiconductors and halides, the electrons' coupling lay within 20% of the value that follows from measurements in five (listed by Devreese, arXiv:cond-mat/0004497) and was half of it in CuCl (whose measured phonon we took from memory), and holes, edges of d or f bands and compounds of Pb, Bi or Po weren't tested."}, "notes": ["Masses are in electron masses, at the polar phonons' energy from each band edge, and α is the Fröhlich coupling. The model leaves out short-range forces, which can trap a carrier whatever its α.", "Here k is in the reciprocal vectors of the cell that is given.", "The remaining notes are on the crystal's structure and ground state.", "The gap in r²SCAN is typically 20 to 30% too narrow, by our tests."], "caution": "Some of these results are doubtful; see the notes after them.", "structure": {"cell": {"a": 4.796, "b": 7.635, "c": 8.546, "alpha": 107.99, "beta": 97.06, "gamma": 106.26}, "sites": [["Ba", "2i", 0.1582, 0.4728, 0.7411], ["Ga", "1a", 0, 0, 0], ["H", "1b", 0, 0, 0.5], ["P", "2i", 0.3757, 0.1698, 0.375], ["P", "2i", 0.4491, 0.8165, 0.1383], ["O", "2i", 0.1546, 0.1482, 0.4888], ["O", "2i", 0.2235, 0.1316, 0.8682], ["O", "2i", 0.2552, 0.2031, 0.2158], ["O", "2i", 0.2559, 0.8387, 0.9945], ["O", "2i", 0.3317, 0.671, 0.5304], ["O", "2i", 0.3357, 0.6119, 0.1401], ["O", "2i", 0.4176, 0.9586, 0.3131]], "relaxed_in": "r²SCAN", "starting_structure": "a measured one from the Crystallography Open Database"}, "values": {"electron_frohlich_coupling": null, "electron_polaron_binding_meV": null, "electron_polaron_mass_m_e": null, "hole_frohlich_coupling": null, "hole_polaron_binding_meV": null, "hole_polaron_mass_m_e": null, "mean_longitudinal_polar_phonon_meV": null}, "ground_state": {"method": "r²SCAN", "program": "dft", "energy_above_hull_meV_per_atom": 0, "magnetic_order": "none"}, "notes_on_the_results": {"notes": ["A vibration at Γ is imaginary, at 597i cm⁻¹, so the crystal would distort. That vibration's kinetic energy is 68% H, 18% P and 12% O.", "ε∞ is 2.79. What follows is for the undistorted crystal, and leaves out any vibration that stays imaginary with the long wave's own field. By the others, 1/ε∞ − 1/ε₀, as a mean over directions, is 0.379, which is over 1/ε∞, as it can be only in an unstable crystal. The longitudinal polar modes that screen most lie between 17 and 149 meV. One mean stands for them only roughly. Of all this, only ε∞ counts as a value.", "Electrons, at Γ: the conductivity mass is 0.51, and α uses ⟨√m⟩² = 0.51. Summed over the polar modes, α is 4.97, and with a mean phonon of 47 meV the length √(ħ/2mω) is 12.6 Å. The polaron is bound by 252 meV, and its mass is 2.0. None of these numbers for the electrons counts as a value, since the crystal would distort.", "Holes, at the zone-boundary point k = (0, 0.5, −0.5): the conductivity mass is 3.9, and α uses ⟨√m⟩² = 5.7. Summed over the polar modes, α is 15.79, and with a mean phonon of 47 meV the length √(ħ/2mω) is 3.8 Å. The polaron is bound by 1380 meV, and its mass is 17000. With the band's anisotropy, the coupling is taken to add to the polaron's mass as α = 22.18 would in a round band. By direction and band, the masses run from about 2.2 to 39 or more, so one mass stands for them only roughly. The polaron's binding and mass are unsure, since so strongly coupled a carrier may well trap itself and hop, which a large polaron's model doesn't describe. None of these numbers for the holes counts as a value, since the crystal would distort."]}, "run_times": {"this_property": ["r²SCAN DFPT Γ-point phonons, permittivity and Born charges with their ground state (22 atoms, 40 k-points, further k-points of its own for the field's response): 51 s on 16 vCPUs (AMD EPYC).", "r²SCAN single point with band energies, 5 runs (22 atoms, 40 k-points): from 7 s (bands at 8 k-points) to 16 s (bands at 189 k-points) on 16 vCPUs (AMD EPYC), summing to 56 s.", "Together these used 29 vCPU-minutes."]}}